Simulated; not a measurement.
{"material": "amorphous Si₄₃N₂₇C₂₁H₉ at 2.429 g/cm³", "nominal_atomic_percent": {"C": 21.0, "H": 9.0, "N": 27.0, "Si": 43.0}, "how_its_cells_were_made": "Learned potentials (NEPs) cooled 6 melts of about 109 atoms (starting temperature 3800 to 4000 K) at 8.2 to 35 K/ps, at the stated density. Of several coolings of each, the amorphous one of lowest energy was annealed by the learned potential PET-MAD. The amorphous ones were 4 from the NEP fitted to PBEsol. VASP, in r²SCAN+rVV10 without spin, then relaxed each glass's atoms at 0 K. Springs hindered gas molecules from forming while it was hot. The density is an input. So fast a quench leaves far more dangling bonds than a real film has, and the composition may really crystallise or unmix.", "cell": "Number 4 of 4. One cell's values scatter about the glass's.", "atoms_in_the_cell": {"C": 23, "H": 9, "N": 29, "Si": 46}, "structure": {"method": "A learned potential's quench, last relaxed in r²SCAN+rVV10 by our DFT code.", "cubic_cell_side_angstrom": 11.068, "positions_angstrom": {"C": [[1.24, 0.83, 2.57], [8.76, 4.27, 4.92], [5.49, 8.29, 9.43], [2.92, 1.78, 6.78], [6.03, 5.3, 7.74], [9.18, 0.54, 1.35], [5.97, 8.45, 3.76], [8.45, 1.8, 6.97], [6.8, 6.94, 0.98], [3.56, 4.24, 4.92], [2.4, 2.96, 0.02], [0.32, 5.37, 9.67], [4.9, 4.76, 10.39], [6.62, 8.07, 6.75], [5.99, 5.85, 4.07], [1.53, 8.52, 5.6], [1.14, 0.07, 10.82], [3.85, 7.2, 5.8], [2.71, 6.46, 3.16], [0.1, 2.24, 5.51], [8.64, 3.9, 8.73], [6.24, 4.49, 6.6], [8.54, 7.12, 8.71]], "H": [[6.39, 3.12, 4.41], [5.41, 3.77, 6.49], [0.33, 3.32, 5.66], [3.39, 2.5, 7.44], [10.5, 8.72, 2.81], [1.01, 9.47, 5.43], [6.23, 0.71, 5.11], [8.24, 3.06, 2.12], [9.17, 10.61, 1.82]], "N": [[8.04, 9.5, 10.53], [10.85, 9.22, 9.67], [11.02, 6.28, 3.95], [3.82, 0.73, 9.36], [1.23, 7.83, 0.7], [4.28, 10.91, 3.52], [5.73, 9.75, 1.22], [1.19, 0.13, 7.9], [9.28, 0.66, 9.29], [10.95, 2.68, 0.42], [1.31, 5.88, 6.6], [9.88, 6.75, 1.06], [9.71, 7.17, 5.96], [6.41, 10.98, 8.13], [3.83, 0.63, 1.06], [3.85, 9.76, 7.41], [3.12, 9.0, 2.64], [3.21, 4.81, 7.9], [4.47, 4.77, 1.84], [0.24, 2.56, 8.53], [5.69, 2.7, 8.52], [8.55, 6.88, 3.44], [1.03, 5.18, 1.36], [8.89, 9.59, 7.7], [1.13, 3.57, 3.11], [6.38, 1.21, 2.53], [6.52, 0.86, 10.72], [3.85, 7.21, 0.39], [2.58, 7.44, 8.53]], "Si": [[6.5, 8.71, 0.02], [5.32, 1.14, 4.0], [2.72, 7.57, 1.64], [1.78, 5.87, 8.31], [1.04, 1.74, 7.11], [1.31, 9.19, 10.66], [8.14, 1.67, 2.65], [8.53, 8.02, 6.97], [9.54, 2.39, 8.44], [4.24, 5.24, 3.52], [6.87, 7.09, 2.97], [5.62, 0.43, 1.12], [3.07, 5.4, 6.19], [5.6, 9.43, 7.86], [3.56, 8.09, 9.92], [3.9, 3.92, 0.45], [2.92, 8.3, 6.98], [9.31, 5.46, 9.31], [8.15, 0.11, 7.78], [7.24, 3.21, 7.81], [2.82, 7.89, 4.32], [4.77, 4.36, 8.69], [6.59, 7.01, 8.33], [5.13, 5.99, 0.6], [4.94, 9.44, 2.8], [3.43, 2.4, 5.0], [1.12, 3.43, 1.39], [1.24, 5.31, 3.08], [9.15, 8.83, 9.33], [10.01, 7.33, 2.71], [6.94, 4.45, 4.86], [8.22, 0.19, 10.8], [0.37, 7.05, 5.69], [1.31, 2.05, 3.97], [8.42, 6.21, 0.35], [9.22, 2.48, 5.22], [5.62, 7.42, 5.23], [5.58, 1.11, 9.2], [0.04, 0.96, 1.11], [0.39, 6.32, 0.31], [9.32, 5.9, 4.68], [3.02, 0.21, 7.84], [2.82, 1.08, 10.79], [0.1, 10.92, 9.27], [0.69, 3.39, 10.03], [2.9, 0.01, 2.46]]}}, "density": {"method": "It's an input.", "g_per_cm3": 2.43}, "pressure": {"method": "The static pressure at that density, in r²SCAN+rVV10 by our DFT code.", "known_error": "It was within 1.5 GPa of VASP's in 19 films. It depends on the quench, and isn't a prediction of a deposited film's stress.", "caution": "Some of these results are doubtful; see the notes after them.", "gpa": -10.7, "notes_on_the_results": {"caution": ["At this density the quenched network is strongly stretched, so the values below aren't those of a film that is free of stress."]}}, "thermal_conductivity": {"method": "Calculated by the harmonic theory of Allen and Feldman, in r²SCAN+rVV10 without spin, by our plane-wave PAW DFT code. That relaxed the cell's atoms again at its volume, to 0.003 eV/Å, and found its force constants by perturbation theory, at 500 eV and the k-point (¼, ¼, ¼). They were interpolated to 4×4×4 wavevectors. The long-ranged forces of the Born charges are left out in this cell, where the filled and empty levels at that k-point, which may be a defect's, lie within 0.5 eV, and the levels there are smeared by 0.05 eV. A mode's diffusivity sums its couplings to the others by the heat flux, and we gave that sum's delta function a Gaussian's standard deviation of 1.6 meV, which is four spacings of the lower half of the modes. The modes have Bose–Einstein statistics, and the structure is frozen at every temperature. Anharmonicity, the long free paths of sound waves, any electrons' heat and a film's interfaces are left out.", "known_error": "It failed its check, and can read far too low. For 17 films of silicon nitride, silicon and carbon at room temperature, it gave a median 0.7 of the measured value, and 0.4 to 1.0 for eight in ten. It told them apart no better than one constant does. Hydrogenated silicon came out at a third of the measured value, and a bulk diamond-like carbon at under a tenth. Three carbon films read 0.8 to 1.5 at room temperature, and 0.4 to 0.9 at 100 K.", "cautions": ["Some of these results are doubtful; see the notes after them."], "at_300_k_w_per_m_k": 1.06, "along_x_y_and_z_at_300_k_w_per_m_k": [1.17, 0.923, 1.09], "by_temperature_w_per_m_k": {"100 K": 0.439, "150 K": 0.676, "200 K": 0.849, "250 K": 0.973, "300 K": 1.06, "400 K": 1.17, "500 K": 1.24, "600 K": 1.28}, "notes_on_the_results": {"cautions": ["In this cell, halving or doubling the Gaussian changes the value at 100 K by 22%."]}}, "notes_on_the_results": {"remarks": ["2 of the 6 melts ended with crystallites or stacked layers, and are left out."]}, "run_times": ["r²SCAN+rVV10 relaxation, perturbation theory and Allen–Feldman sums in our DFT code (107 atoms): 553 s on 16 vCPUs (AMD EPYC)."]}